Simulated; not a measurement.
{"subject": "A step of wet etching: the Ge–Ge bond of GeF₃–GeH₃, attacked in water by HF₂⁻, with 3 further water molecules", "context": "The cluster is a free molecule that stands for one site of germanium, with no lattice to hold it. The etchant is met in buffered and dilute HF. Clusters and etchants are crossed systematically, so this needn't be a workable etch, and one step's rate isn't a film's etch rate.", "cluster_smiles": "[F][Ge:1]([F])([F])[GeH3:2]", "etchant_smiles": "[F-:3].F", "numbered_atoms": "1 is the centre, 2 leaves it, and 3 or an atom like it attacks. Protons on N, O, S and halogens are free to move, so the names are of the starting forms.", "total_charge": -1, "method": {"search": "A learned potential (OrbMol-v2), with a correction for the solvent that we fitted to DFT, searched at random for the complexes, intermediates and saddles, with protons passing directly or by way of the other molecules. It kept only paths on which the named etchant breaks the named bond, though a water may bind the centre too, and which leave the cluster's other bonds whole. So an attack by another of the molecules, on another bond or on a capping group may be faster. Most of that search ran on a quicker network that we taught to copy the potential, which then refined the lowest. All structures are closed shells, so no path by way of radicals, or of the solid's own electrons and holes, was searched.", "structures_and_vibrations": "B3LYP-D4 in PySCF, in a C-PCM continuum of water with SMD's radii (but at least 2 Å for metals), then converged the lowest candidates, followed each saddle downhill to both its ends by relaxations in short steps, and gave the vibrations, by differences of its forces. Its basis is def2-SVP on H to F, and def2-TZVP on heavier atoms without the main groups' f functions, with diffuse functions on N, chalcogens and halogens. Every structure, vibration and energy here is from DFT or beyond. ", "energies": "Final energies are single points by PySCF, in the def2-TZVPD basis with density fitting, in SMD's continuum of water at 25 °C, with SMD18's radii for Br and I and at least 2 Å for each metal. Elements past Kr have def2's scalar-relativistic core potentials, and there is no other relativity, no spin–orbit coupling and no counterpoise correction. The second continuum is C-PCM, with 1.2 times the van der Waals radii (1.32 Å for H, and at least 2.4 Å for metals) and no surface tensions. The values in a vacuum are on the same structures. There most ions with two or more negative charges don't bind their last electrons, which only the basis holds in. CCSD(T) is a composite estimate of its basis limit in a vacuum, with ωB97M-V's solvation energy added: Hartree–Fock in quadruple zeta, MP2's correlation extrapolated from triple and quadruple zeta (both by PySCF), and Psi4's DLPNO-CCSD(T) less its local MP2 in triple zeta, with its normal cut-offs, but for a tight one on pairs and looser ones on triples. The bases are jun-cc-pV(n+d)Z for H, B to F and Al to Cl, cc-pwCVnZ for the d block, and aug-cc-pwCVnZ less its highest diffuse shell for the heavier p block, with core potentials from Cu on. The d block's outer cores and the heavier p block's d shells are correlated, and other cores are frozen. On 14 small reactions of ours, the local approximation was 0.014 eV (0.6% of their mean size) from canonical CCSD(T) on average, and at most 0.04 eV (3%), and bound every complex a little too weakly.", "charges_and_bond_orders": "Charges, Wiberg's bond orders (both in intrinsic atomic orbitals) and frontier levels are ωB97M-V's in SMD. Atoms are numbered by their lines in that point's own structure, and angles are in degrees.", "free_energies": "A free energy adds to each method's energy the zero-point and thermal terms of a rigid rotor and harmonic oscillator, with Grimme's free-rotor entropy for soft modes, at 1 mol/L. Each state is the lowest arrangement that was found for it, with no symmetry number or entropy of conformers, so values are for one bond. Changes of conformer and of hydrogen bonds, the moves of protons away from an intermediate's centre or within the reactants' and products' complexes, and a metal's uptake of water are all taken to be fast.", "barriers_and_rates": "The barrier is the largest rise in free energy along the path, from the separate reactants, their complex, or any intermediate that is reached before that rise's top. B3LYP-D4, with estimated thermal terms, judges which minima off the path are so reached. But where such a minimum seemed deep enough to raise the barrier, and its way in lay within about 30 kJ/mol of that top, ωB97M-V at 25 °C settles it for all methods. Every method's barrier is along the path that is lowest by ωB97M-V, which needn't be its own lowest. Rates are Eyring's, with no tunnelling or recrossing. The continuum is that of pure water at 25 °C at every temperature, which is a rough stand-in for a hot or concentrated bath, and its own entropy is counted in the energy. Bringing molecules together costs a gas's entropy here, so a barrier from the separate reactants probably grows too fast with temperature, by roughly 15 kJ/mol in 100 K, and these rates give no reliable activation energy."}, "known_errors": "These calculations missed their check against measurements, in every method. On 31 measured rates of molecules in water, ωB97M-V's barriers are 13 kJ/mol (17%) off on average, which is over a hundredfold in rate. It orders 49 of 53 clearly different pairs of molecules' rates rightly, but its differences are about as far off as the measured ones are large. Against 19 etch rates of Si, Ge and their compounds, each taken as one site's barrier, it's 27 kJ/mol (30%) off, and orders only 16 of 21 clear pairs rightly, so it doesn't predict selectivities. Its 22 activation energies are 30 kJ/mol (51%) too low on average. No molecule tested an oxidation, fluoride's attack on Si, or any bond of Si or Ge but Si–O, and nothing tested HfO₂, ZrO₂, a low-k film or any III–V compound but AlN. For bonds of Ge, ωB97M-V rightly makes SiGe slower than Si in TMAH, but with a barrier 40 kJ/mol (46%) too high. That of Ge in H₂O₂ is 57 (83%) too high, which wrongly makes it slower than Si there, though it really etches far faster. In our own tests, three new searches in place of the one, with an earlier and less thorough way of following them up, moved 102 barriers by 4 kJ/mol (6%) on average, 13 of them by over 10, and by at most 26. Converging and vibrating the structures again in a triple-zeta basis on every atom moved 21 smaller cases' barriers by 1.2 kJ/mol (1.4%) on average, and by at most 4. The forces leave out the grid's response. Adding it, on a finer grid, moved 34 structures' free energies by 0.3 kJ/mol on average (0.4% of a typical barrier), and by at most 3.", "separate_reactants": {"about": "The zero of every level is the cluster alone at 1 mol/L, and the etchant together with its waters at 1 mol/L, each in the continuum. The etchant's waters are arranged as in a further search, for forms with fewer hydrogen bonds, whose softer vibrations lower the free energy. ", "cluster": {"centre": "Ge2", "centre's_charge": 1.5, "centre's_neighbours": [{"atoms": "Ge2–Ge5", "group": "GeH₃, which leaves", "length_ang": 2.462, "bond_order": 0.89, "charge": 0.37}, {"atoms": "Ge2–F1", "group": "F", "length_ang": 1.772, "bond_order": 0.64, "charge": -0.58, "hydrogen_bonds_accepted": 0, "angle_from_the_leaving_atom": 118}, {"atoms": "Ge2–F3", "group": "F", "length_ang": 1.772, "bond_order": 0.64, "charge": -0.58, "hydrogen_bonds_accepted": 0, "angle_from_the_leaving_atom": 118}, {"atoms": "Ge2–F4", "group": "F", "length_ang": 1.772, "bond_order": 0.64, "charge": -0.58, "hydrogen_bonds_accepted": 0, "angle_from_the_leaving_atom": 118}], "highest_filled_eV": -11.24, "lowest_empty_eV": 0.566}, "etchant_with_its_waters": {"molecules": "HF₂⁻ + 3 H₂O", "highest_filled_eV": -11.33, "imaginary_modes_counted_as_real_per_cm": ["52i"]}}, "mechanism": "associative: the centre takes a new group, and the bond breaks afterwards", "lowest_path_found": [{"point": "the reactants' complex", "molecules": "Ge₂H₃F₃ + HF₂⁻ + 3 H₂O", "free_energy_at_25_C_kJ_per_mol": {"ωB97M-V": 39.3, "PBE0-D3(BJ)": 35.8, "r²SCAN-D4": 33.6, "LC-ωPBE-D3(BJ)": 42.4, "ωB97M-V in C-PCM": 41.5}, "energy_without_thermal_terms_by_ωB97M-V_kJ_per_mol": -24.8, "centre": "Ge2", "centre's_charge": 1.48, "centre's_neighbours": [{"atoms": "Ge2–Ge5", "group": "GeH₃, which leaves", "length_ang": 2.465, "bond_order": 0.88, "charge": 0.38}, {"atoms": "Ge2–F1", "group": "F", "length_ang": 1.779, "bond_order": 0.62, "charge": -0.56, "hydrogen_bonds_accepted": 1, "angle_from_the_leaving_atom": 118}, {"atoms": "Ge2–F3", "group": "F", "length_ang": 1.77, "bond_order": 0.65, "charge": -0.57, "hydrogen_bonds_accepted": 0, "angle_from_the_leaving_atom": 119}, {"atoms": "Ge2–F4", "group": "F", "length_ang": 1.779, "bond_order": 0.62, "charge": -0.56, "hydrogen_bonds_accepted": 1, "angle_from_the_leaving_atom": 118}]}, {"point": "held point 1", "what": "No lower saddle was found for this part, in which Ge2–F6 forms. In its place this is the structure relaxed with Ge2–F6 held apart, from which DFT falls to the bonded side when it's let go.", "force_left_on_that_bond_eV_per_ang": 0.09, "free_energy_at_25_C_kJ_per_mol": {"ωB97M-V": 41.4, "PBE0-D3(BJ)": 42.6, "r²SCAN-D4": 36.6, "LC-ωPBE-D3(BJ)": 46.2, "ωB97M-V in C-PCM": 36.9}, "energy_without_thermal_terms_by_ωB97M-V_kJ_per_mol": -27.2, "centre": "Ge2", "centre's_charge": 1.48, "centre's_neighbours": [{"atoms": "Ge2–Ge5", "group": "GeH₃, which leaves", "length_ang": 2.462, "bond_order": 0.89, "charge": 0.37}, {"atoms": "Ge2–F1", "group": "F", "length_ang": 1.778, "bond_order": 0.62, "charge": -0.57, "hydrogen_bonds_accepted": 1, "angle_from_the_leaving_atom": 119}, {"atoms": "Ge2–F3", "group": "F", "length_ang": 1.775, "bond_order": 0.63, "charge": -0.58, "hydrogen_bonds_accepted": 0, "angle_from_the_leaving_atom": 117}, {"atoms": "Ge2–F4", "group": "F", "length_ang": 1.769, "bond_order": 0.64, "charge": -0.57, "hydrogen_bonds_accepted": 0, "angle_from_the_leaving_atom": 119}, {"atoms": "Ge2–F6", "group": "F", "length_ang": 3.367, "bond_order": 0, "charge": -0.63, "hydrogen_bonds_accepted": 3, "angle_from_the_leaving_atom": 65}]}, {"point": "intermediate 1", "what": "an adduct", "molecules": "Ge₂H₃F₄⁻ + HF + 3 H₂O", "free_energy_at_25_C_kJ_per_mol": {"ωB97M-V": 8.3, "PBE0-D3(BJ)": 10.4, "r²SCAN-D4": -3.5, "LC-ωPBE-D3(BJ)": 14.8, "ωB97M-V in C-PCM": -5.2}, "energy_without_thermal_terms_by_ωB97M-V_kJ_per_mol": -67.0, "centre": "Ge2", "centre's_charge": 1.47, "centre's_neighbours": [{"atoms": "Ge2–Ge5", "group": "GeH₃, which leaves", "length_ang": 2.441, "bond_order": 0.91, "charge": 0.3}, {"atoms": "Ge2–F1", "group": "F", "length_ang": 1.899, "bond_order": 0.46, "charge": -0.62, "hydrogen_bonds_accepted": 1, "angle_from_the_leaving_atom": 97}, {"atoms": "Ge2–F3", "group": "F", "length_ang": 1.789, "bond_order": 0.6, "charge": -0.59, "hydrogen_bonds_accepted": 0, "angle_from_the_leaving_atom": 127}, {"atoms": "Ge2–F4", "group": "F", "length_ang": 1.895, "bond_order": 0.46, "charge": -0.62, "hydrogen_bonds_accepted": 1, "angle_from_the_leaving_atom": 94}, {"atoms": "Ge2–F6", "group": "F", "length_ang": 1.808, "bond_order": 0.57, "charge": -0.57, "hydrogen_bonds_accepted": 1, "angle_from_the_leaving_atom": 125}]}, {"point": "saddle 1", "what": "Between the two ends of its descents, Ge2–F7 forms and H16 moves from F7 to O8.", "unstable_mode_per_cm": "142i", "that_mode_mostly_changes": ["O8–H16", "Ge2–F7", "F7–H16"], "free_energy_at_25_C_kJ_per_mol": {"ωB97M-V": 22.3, "PBE0-D3(BJ)": 26.7, "r²SCAN-D4": 5.3, "LC-ωPBE-D3(BJ)": 30.5, "ωB97M-V in C-PCM": 4.4}, "energy_without_thermal_terms_by_ωB97M-V_kJ_per_mol": -54.7, "centre": "Ge2", "centre's_charge": 1.48, "centre's_neighbours": [{"atoms": "Ge2–Ge5", "group": "GeH₃, which leaves", "length_ang": 2.438, "bond_order": 0.9, "charge": 0.27}, {"atoms": "Ge2–F1", "group": "F", "length_ang": 1.866, "bond_order": 0.49, "charge": -0.65, "hydrogen_bonds_accepted": 0, "angle_from_the_leaving_atom": 96}, {"atoms": "Ge2–F3", "group": "F", "length_ang": 1.822, "bond_order": 0.55, "charge": -0.57, "hydrogen_bonds_accepted": 1, "angle_from_the_leaving_atom": 155}, {"atoms": "Ge2–F4", "group": "F", "length_ang": 1.924, "bond_order": 0.42, "charge": -0.63, "hydrogen_bonds_accepted": 1, "angle_from_the_leaving_atom": 92}, {"atoms": "Ge2–F6", "group": "F", "length_ang": 1.815, "bond_order": 0.55, "charge": -0.62, "hydrogen_bonds_accepted": 0, "angle_from_the_leaving_atom": 109}, {"atoms": "Ge2–F7", "group": "F", "length_ang": 2.438, "bond_order": 0.15, "charge": -0.59, "hydrogen_bonds_accepted": 1, "angle_from_the_leaving_atom": 78}], "other_changing_bonds": [{"atoms": "F7–H16", "length_ang": 1.137, "bond_order": 0.41}, {"atoms": "O8–H16", "length_ang": 1.215, "bond_order": 0.42}]}, {"point": "intermediate 2", "what": "an adduct", "molecules": "Ge₂H₃F₅²⁻ + H₃O⁺ + 2 H₂O", "free_energy_at_25_C_kJ_per_mol": {"ωB97M-V": 20.9, "PBE0-D3(BJ)": 25.4, "r²SCAN-D4": 0.8, "LC-ωPBE-D3(BJ)": 29.2, "ωB97M-V in C-PCM": 5.7}, "energy_without_thermal_terms_by_ωB97M-V_kJ_per_mol": -65.8, "centre": "Ge2", "centre's_charge": 1.51, "centre's_neighbours": [{"atoms": "Ge2–Ge5", "group": "GeH₃, which leaves", "length_ang": 2.451, "bond_order": 0.87, "charge": 0.19}, {"atoms": "Ge2–F1", "group": "F", "length_ang": 1.97, "bond_order": 0.38, "charge": -0.61, "hydrogen_bonds_accepted": 1, "angle_from_the_leaving_atom": 90}, {"atoms": "Ge2–F3", "group": "F", "length_ang": 1.866, "bond_order": 0.48, "charge": -0.66, "hydrogen_bonds_accepted": 0, "angle_from_the_leaving_atom": 97}, {"atoms": "Ge2–F4", "group": "F", "length_ang": 1.859, "bond_order": 0.49, "charge": -0.59, "hydrogen_bonds_accepted": 1, "angle_from_the_leaving_atom": 174}, {"atoms": "Ge2–F6", "group": "F", "length_ang": 1.861, "bond_order": 0.49, "charge": -0.66, "hydrogen_bonds_accepted": 0, "angle_from_the_leaving_atom": 98}, {"atoms": "Ge2–F7", "group": "F", "length_ang": 1.925, "bond_order": 0.42, "charge": -0.63, "hydrogen_bonds_accepted": 1, "angle_from_the_leaving_atom": 92}]}, {"point": "saddle 2", "what": "Between the two ends of its descents, Ge2–Ge5 breaks.", "unstable_mode_per_cm": "65i", "that_mode_mostly_changes": ["Ge2–Ge5"], "free_energy_at_25_C_kJ_per_mol": {"ωB97M-V": 138.8, "PBE0-D3(BJ)": 140.5, "r²SCAN-D4": 113.6, "LC-ωPBE-D3(BJ)": 156.6, "ωB97M-V in C-PCM": 121.8}, "energy_without_thermal_terms_by_ωB97M-V_kJ_per_mol": 62.7, "centre": "Ge2", "centre's_charge": 1.94, "centre's_neighbours": [{"atoms": "Ge2–Ge5", "group": "GeH₃, which leaves", "length_ang": 3.695, "bond_order": 0.07, "charge": -0.35}, {"atoms": "Ge2–F1", "group": "F", "length_ang": 1.793, "bond_order": 0.57, "charge": -0.56, "hydrogen_bonds_accepted": 1, "angle_from_the_leaving_atom": 77}, {"atoms": "Ge2–F3", "group": "F", "length_ang": 1.776, "bond_order": 0.6, "charge": -0.58, "hydrogen_bonds_accepted": 0, "angle_from_the_leaving_atom": 73}, {"atoms": "Ge2–F4", "group": "F", "length_ang": 1.81, "bond_order": 0.55, "charge": -0.58, "hydrogen_bonds_accepted": 1, "angle_from_the_leaving_atom": 101}, {"atoms": "Ge2–F6", "group": "F", "length_ang": 1.761, "bond_order": 0.61, "charge": -0.58, "hydrogen_bonds_accepted": 0, "angle_from_the_leaving_atom": 164}, {"atoms": "Ge2–F7", "group": "F", "length_ang": 1.788, "bond_order": 0.58, "charge": -0.59, "hydrogen_bonds_accepted": 0, "angle_from_the_leaving_atom": 68}]}, {"point": "intermediate 3", "what": "an intermediate with the bond broken and a new group on the centre", "molecules": "GeF₅⁻ + GeH₃⁻ + H₃O⁺ + 2 H₂O", "free_energy_at_25_C_kJ_per_mol": {"ωB97M-V": 124.8, "PBE0-D3(BJ)": 124.1, "r²SCAN-D4": 100.9, "LC-ωPBE-D3(BJ)": 139.1, "ωB97M-V in C-PCM": 105.2}, "energy_without_thermal_terms_by_ωB97M-V_kJ_per_mol": 57.9, "centre": "Ge2", "centre's_charge": 1.97, "centre's_neighbours": [{"atoms": "Ge2–Ge5", "group": "GeH₃, which leaves", "length_ang": 4.411, "bond_order": 0, "charge": -0.31}, {"atoms": "Ge2–F1", "group": "F", "length_ang": 1.775, "bond_order": 0.59, "charge": -0.56, "hydrogen_bonds_accepted": 1, "angle_from_the_leaving_atom": 69}, {"atoms": "Ge2–F3", "group": "F", "length_ang": 1.761, "bond_order": 0.62, "charge": -0.57, "hydrogen_bonds_accepted": 0, "angle_from_the_leaving_atom": 55}, {"atoms": "Ge2–F4", "group": "F", "length_ang": 1.815, "bond_order": 0.54, "charge": -0.58, "hydrogen_bonds_accepted": 1, "angle_from_the_leaving_atom": 97}, {"atoms": "Ge2–F6", "group": "F", "length_ang": 1.761, "bond_order": 0.62, "charge": -0.57, "hydrogen_bonds_accepted": 0, "angle_from_the_leaving_atom": 170}, {"atoms": "Ge2–F7", "group": "F", "length_ang": 1.792, "bond_order": 0.58, "charge": -0.6, "hydrogen_bonds_accepted": 0, "angle_from_the_leaving_atom": 82}]}, {"point": "saddle 3", "what": "Between the two ends of its descents, H15 moves from O8 to Ge5 and H20 moves from O10 to O8.", "unstable_mode_per_cm": "536i", "that_mode_mostly_changes": ["O10–H20", "O8–H20"], "free_energy_at_25_C_kJ_per_mol": {"ωB97M-V": 133.2, "PBE0-D3(BJ)": 129.2, "r²SCAN-D4": 105.9, "LC-ωPBE-D3(BJ)": 147.7, "ωB97M-V in C-PCM": 120.8}, "energy_without_thermal_terms_by_ωB97M-V_kJ_per_mol": 67.0, "centre": "Ge2", "centre's_charge": 1.97, "centre's_neighbours": [{"atoms": "Ge2–Ge5", "group": "GeH₃, which leaves", "length_ang": 5.387, "bond_order": 0, "charge": -0.34}, {"atoms": "Ge2–F1", "group": "F", "length_ang": 1.814, "bond_order": 0.54, "charge": -0.59, "hydrogen_bonds_accepted": 1, "angle_from_the_leaving_atom": 75}, {"atoms": "Ge2–F3", "group": "F", "length_ang": 1.761, "bond_order": 0.63, "charge": -0.57, "hydrogen_bonds_accepted": 0, "angle_from_the_leaving_atom": 139}, {"atoms": "Ge2–F4", "group": "F", "length_ang": 1.777, "bond_order": 0.59, "charge": -0.56, "hydrogen_bonds_accepted": 1, "angle_from_the_leaving_atom": 99}, {"atoms": "Ge2–F6", "group": "F", "length_ang": 1.794, "bond_order": 0.57, "charge": -0.6, "hydrogen_bonds_accepted": 0, "angle_from_the_leaving_atom": 105}, {"atoms": "Ge2–F7", "group": "F", "length_ang": 1.761, "bond_order": 0.62, "charge": -0.57, "hydrogen_bonds_accepted": 0, "angle_from_the_leaving_atom": 26}], "other_changing_bonds": [{"atoms": "O8–H15", "length_ang": 1.038, "bond_order": 0.65}, {"atoms": "O8–H20", "length_ang": 1.19, "bond_order": 0.44}, {"atoms": "O10–H20", "length_ang": 1.232, "bond_order": 0.4}]}, {"point": "the products' complex", "molecules": "GeHOF₄⁻ + GeH₄ + HF + 2 H₂O", "free_energy_at_25_C_kJ_per_mol": {"ωB97M-V": 3.8, "PBE0-D3(BJ)": 14.0, "r²SCAN-D4": -9.0, "LC-ωPBE-D3(BJ)": 6.0, "ωB97M-V in C-PCM": -15.1}, "energy_without_thermal_terms_by_ωB97M-V_kJ_per_mol": -60.6, "centre": "Ge2", "centre's_charge": 1.9, "centre's_neighbours": [{"atoms": "Ge2–Ge5", "group": "GeH₄, which leaves", "length_ang": 4.338, "bond_order": 0, "charge": 0.39}, {"atoms": "Ge2–F1", "group": "F", "length_ang": 1.776, "bond_order": 0.6, "charge": -0.59, "hydrogen_bonds_accepted": 0}, {"atoms": "Ge2–F3", "group": "F", "length_ang": 1.777, "bond_order": 0.6, "charge": -0.59, "hydrogen_bonds_accepted": 0}, {"atoms": "Ge2–F4", "group": "F", "length_ang": 1.814, "bond_order": 0.54, "charge": -0.63, "hydrogen_bonds_accepted": 0}, {"atoms": "Ge2–F6", "group": "F", "length_ang": 1.849, "bond_order": 0.49, "charge": -0.6, "hydrogen_bonds_accepted": 1}, {"atoms": "Ge2–O9", "group": "OH", "length_ang": 1.769, "bond_order": 0.79, "charge": -0.89, "hydrogen_bonds_accepted": 0}], "imaginary_modes_counted_as_real_per_cm": ["15i"]}], "barrier": {"at_25_C_kJ_per_mol": {"ωB97M-V": 138.8, "PBE0-D3(BJ)": 140.5, "r²SCAN-D4": 117.1, "LC-ωPBE-D3(BJ)": 156.6, "ωB97M-V in C-PCM": 127.0}, "range_over_the_methods_kJ_per_mol": 39.5, "that_range_as_percent_of_ωB97M-V's_barrier": 28, "by_ωB97M-V_it_runs": "from the separate reactants to saddle 2", "its_parts_by_ωB97M-V_kJ_per_mol": {"energy_in_a_vacuum": 17.6, "the_continuum": 45.2, "zero_point_energy": 9.7, "thermal_enthalpy": -6.8, "minus_T_times_entropy": 73.2}, "the_same_rise_by_the_structures'_B3LYP-D4_kJ_per_mol": 178.7}, "rates": [{"celsius": 25, "barrier_by_ωB97M-V_kJ_per_mol": 138.8, "log10_of_the_rate_per_second_with_1_mol_per_L_of_etchant": {"ωB97M-V": -11.5, "PBE0-D3(BJ)": -11.8, "r²SCAN-D4": -7.7, "LC-ωPBE-D3(BJ)": -14.6, "ωB97M-V in C-PCM": -9.5}, "log10_of_the_dilute_rate_constant_from_the_separate_reactants_by_ωB97M-V_L_per_mol_s": -11.5}, {"celsius": 80, "barrier_by_ωB97M-V_kJ_per_mol": 151.6, "log10_of_the_rate_per_second_with_1_mol_per_L_of_etchant": {"ωB97M-V": -9.6, "PBE0-D3(BJ)": -9.8, "r²SCAN-D4": -5.8, "LC-ωPBE-D3(BJ)": -12.2, "ωB97M-V in C-PCM": -7.0}}], "another_path": {"mechanism": "associative: the centre takes a new group, and the bond breaks afterwards", "points": ["the reactants' complex", "held point 1", "intermediate 1", "saddle 1", "intermediate 2", {"point": "saddle 4", "what": "Between the two ends of its descents, Ge2–Ge5 breaks and H17 moves from O9 to Ge5.", "unstable_mode_per_cm": "1314i", "that_mode_mostly_changes": ["O9–H17", "Ge5–H17"], "free_energy_at_25_C_kJ_per_mol": {"ωB97M-V": 148.7, "PBE0-D3(BJ)": 146.4, "r²SCAN-D4": 111.1, "LC-ωPBE-D3(BJ)": 158.0, "ωB97M-V in C-PCM": 127.1}, "energy_without_thermal_terms_by_ωB97M-V_kJ_per_mol": 77.7, "centre": "Ge2", "centre's_charge": 1.78, "centre's_neighbours": [{"atoms": "Ge2–Ge5", "group": "GeH₄, which leaves", "length_ang": 2.931, "bond_order": 0.31, "charge": 0.14}, {"atoms": "Ge2–F1", "group": "F", "length_ang": 1.811, "bond_order": 0.55, "charge": -0.61, "hydrogen_bonds_accepted": 0, "angle_from_the_leaving_atom": 88}, {"atoms": "Ge2–F3", "group": "F", "length_ang": 1.831, "bond_order": 0.51, "charge": -0.58, "hydrogen_bonds_accepted": 1, "angle_from_the_leaving_atom": 84}, {"atoms": "Ge2–F4", "group": "F", "length_ang": 1.817, "bond_order": 0.53, "charge": -0.6, "hydrogen_bonds_accepted": 0, "angle_from_the_leaving_atom": 72}, {"atoms": "Ge2–F6", "group": "F", "length_ang": 1.795, "bond_order": 0.57, "charge": -0.61, "hydrogen_bonds_accepted": 0, "angle_from_the_leaving_atom": 163}, {"atoms": "Ge2–F7", "group": "F", "length_ang": 1.837, "bond_order": 0.51, "charge": -0.59, "hydrogen_bonds_accepted": 1, "angle_from_the_leaving_atom": 106}], "other_changing_bonds": [{"atoms": "Ge5–H17", "length_ang": 1.801, "bond_order": 0.52}, {"atoms": "O9–H17", "length_ang": 1.349, "bond_order": 0.29}]}, "the products' complex"], "barrier_at_25_C_kJ_per_mol": {"ωB97M-V": 148.7, "PBE0-D3(BJ)": 146.4, "r²SCAN-D4": 114.7, "LC-ωPBE-D3(BJ)": 158.0, "ωB97M-V in C-PCM": 132.2}}, "other_minima": [{"point": "intermediate 4", "what": "an adduct", "molecules": "Ge₂H₅OF₄⁻ + HF + 2 H₂O", "free_energy_at_25_C_kJ_per_mol": {"ωB97M-V": 21.8, "PBE0-D3(BJ)": 26.1, "r²SCAN-D4": 5.1, "LC-ωPBE-D3(BJ)": 29.7, "ωB97M-V in C-PCM": 1.3}, "energy_without_thermal_terms_by_ωB97M-V_kJ_per_mol": -56.1, "centre": "Ge2", "centre's_charge": 1.47, "centre's_neighbours": [{"atoms": "Ge2–Ge5", "group": "GeH₃, which leaves", "length_ang": 2.444, "bond_order": 0.89, "charge": 0.24}, {"atoms": "Ge2–F1", "group": "F", "length_ang": 1.837, "bond_order": 0.52, "charge": -0.58, "hydrogen_bonds_accepted": 1, "angle_from_the_leaving_atom": 164}, {"atoms": "Ge2–F3", "group": "F", "length_ang": 1.861, "bond_order": 0.49, "charge": -0.65, "hydrogen_bonds_accepted": 0, "angle_from_the_leaving_atom": 97}, {"atoms": "Ge2–F4", "group": "F", "length_ang": 1.829, "bond_order": 0.53, "charge": -0.63, "hydrogen_bonds_accepted": 0, "angle_from_the_leaving_atom": 104}, {"atoms": "Ge2–F6", "group": "F", "length_ang": 1.929, "bond_order": 0.42, "charge": -0.62, "hydrogen_bonds_accepted": 1, "angle_from_the_leaving_atom": 91}, {"atoms": "Ge2–O8", "group": "OH₂", "length_ang": 2.294, "bond_order": 0.24, "charge": -0.72, "hydrogen_bonds_accepted": 0, "angle_from_the_leaving_atom": 85}]}], "net_reaction": {"about": "That bond's reaction with the neutral reagent, between separate molecules in the continuum with no explicit water, each at 1 mol/L but for water, which is pure. Against eight measured equilibria, ωB97M-V's net reactions are 28 kJ/mol (109%) too favourable for the four in which HF replaces a borate's OH, and 6 (47%) off on average for the rest. Against the NBS tables (Wagman et al., J. Phys. Chem. Ref. Data 11, Suppl. 2, 1982), ωB97M-V in SMD hydrates a lone HF 14 kJ/mol (43%) too weakly, and a water 4 kJ/mol (16%) too strongly, which by itself makes the side with HF too high.", "smiles": "F + [F][Ge]([F])([F])[GeH3] >> [F][Ge]([F])([F])[F] + [GeH4]", "free_energy_at_25_C_kJ_per_mol": {"ωB97M-V": 34.7, "PBE0-D3(BJ)": 41.8, "r²SCAN-D4": 25.8, "LC-ωPBE-D3(BJ)": 32.8, "CCSD(T)": 35.5, "ωB97M-V in C-PCM": 25.0}, "energy_without_thermal_terms_by_ωB97M-V_kJ_per_mol": 44.6}, "other_saddles_or_held_points": {"about": "These are the structures' own B3LYP-D4 energies, with no thermal terms, above the reactants' complex. None is on the paths above.", "list": [{"between": ["intermediate 4", "intermediate 1"], "is_a_saddle": true, "energy_kJ_per_mol": -18.5, "changing_bonds_ang": ["Ge–O 2.62"]}, {"between": ["the products' complex", "intermediate 4"], "is_a_saddle": true, "energy_kJ_per_mol": 141.3, "changing_bonds_ang": ["Ge–Ge 3.42", "F–H 1.21", "F–H 1.42", "O–H 1.15", "O–H 1.05", "O–H 1.04", "O–H 1.57"]}]}, "starts_in_the_search": 7155, "doubts": ["Some of these results are doubtful; see the notes after them."], "series": ["Ge–GeH₃, with F or GeH₃ on the centre, in which what changes is the number of GeH₃ groups on the centre", "Ge–GeH₃, with H or F on the centre, in which what changes is the number of F groups on the centre", "Ge–GeH₃, with OH or F on the centre, in which what changes is the number of F groups on the centre", "MF₃–M′H₃, in which what changes is the elements M and M′", "GeF₃–GeH₃ with each etchant"], "structures_ang": {"the separate cluster": ["F 1.887 1.562 -0.056", "Ge 0.202 1.030 0.080", "F -0.548 2.131 -1.088", "F -0.244 1.844 1.590", "Ge -0.272 -1.377 -0.111", "H 0.191 -1.728 -1.524", "H 0.566 -1.997 1.006", "H -1.783 -1.465 0.104"], "the reactants' complex": ["F -0.626 2.416 1.373", "Ge -1.429 2.053 -0.173", "F -2.359 3.545 -0.371", "F -2.725 0.990 0.422", "Ge -0.024 1.253 -2.034", "F 2.467 -2.097 -0.805", "F 2.860 -0.611 0.886", "O -1.344 -1.478 1.224", "O -0.216 -2.531 -1.115", "O 0.712 -0.013 2.314", "H -0.971 0.360 -2.832", "H 0.380 2.547 -2.741", "H 1.115 0.528 -1.325", "H 1.520 -0.196 1.772", "H 2.663 -1.367 0.019", "H 0.747 -2.373 -1.010", "H -0.603 -0.966 1.637", "H -0.620 -2.156 -0.301", "H 0.444 0.892 2.084", "H -1.992 -0.797 0.978"], "held point 1": ["F -0.298 -2.140 1.350", "Ge 0.347 -0.630 2.032", "F 1.076 -1.295 3.507", "F 1.805 -0.456 1.045", "Ge -1.153 1.301 2.323", "F -1.108 0.506 -0.784", "F -3.265 1.315 -1.154", "O 2.282 -0.811 -2.364", "O -0.154 -1.820 -1.569", "O 1.168 1.703 -1.582", "H -1.046 1.579 3.825", "H -0.549 2.395 1.449", "H -2.524 0.789 1.891", "H 0.312 1.334 -1.267", "H -2.317 0.958 -0.989", "H 2.966 -1.106 -1.743", "H -0.564 -0.958 -1.301", "H -0.092 -2.309 -0.733", "H 1.660 0.906 -1.873", "H 1.453 -1.260 -2.062"], "intermediate 1": ["F 1.260 0.007 1.646", "Ge 1.206 -0.034 -0.252", "F 0.120 -1.447 -0.096", "F 0.813 -0.046 -2.105", "Ge 3.620 -0.075 -0.605", "F 0.199 1.465 -0.154", "F -3.386 -0.498 -0.687", "O -1.762 -0.447 -2.984", "O -2.304 0.957 0.890", "O -1.106 -0.424 2.869", "H 3.963 1.199 -1.388", "H 3.913 -1.331 -1.436", "H 4.320 -0.115 0.758", "H -2.319 -0.478 -2.183", "H -0.851 -0.309 -2.650", "H -2.923 0.115 0.004", "H -1.961 0.441 1.671", "H -1.489 1.285 0.458", "H -1.115 0.022 3.730", "H -0.196 -0.289 2.516"], "saddle 1": ["F 2.471 -0.786 1.986", "Ge 0.904 -1.093 1.022", "F 1.941 -1.003 -0.473", "F -0.538 -1.355 -0.225", "Ge -0.623 -0.232 2.717", "F 1.061 -2.890 1.220", "F 0.922 1.303 0.571", "O -0.081 1.853 -1.483", "O 1.357 0.102 -2.887", "O -2.299 0.433 -1.104", "H 0.137 0.718 3.655", "H -1.178 -1.425 3.521", "H -1.779 0.506 2.024", "H 0.409 1.268 -2.131", "H -0.990 1.439 -1.406", "H 0.443 1.595 -0.418", "H 1.573 -0.406 -2.075", "H 0.831 -0.502 -3.432", "H -2.829 0.758 -0.360", "H -1.734 -0.282 -0.723"], "intermediate 2": ["F -0.294 0.173 1.445", "Ge -0.147 -1.535 0.474", "F 0.198 -2.375 2.105", "F 1.669 -1.141 0.418", "Ge -2.584 -1.793 0.523", "F 0.248 -3.098 -0.457", "F -0.226 -0.572 -1.191", "O 0.683 2.271 0.520", "O -0.546 1.988 -1.700", "O 2.955 1.166 0.114", "H -3.275 -0.464 0.147", "H -3.084 -2.206 1.925", "H -3.053 -2.869 -0.481", "H 0.258 1.454 0.970", "H 0.217 2.301 -0.398", "H 3.284 1.255 -0.794", "H -0.042 2.230 -2.493", "H -0.469 1.002 -1.624", "H 2.566 0.258 0.168", "H 1.643 1.955 0.330"], "saddle 2": ["F 0.013 1.712 -1.323", "Ge -1.195 0.441 -1.698", "F -2.182 -0.923 -1.134", "F 0.192 -0.710 -1.866", "Ge -1.420 0.758 1.976", "F -1.480 0.576 -3.431", "F -2.486 1.576 -1.204", "O 1.054 -2.638 -0.159", "O 1.437 -0.558 1.309", "O 2.514 1.168 -0.266", "H -2.920 0.267 1.821", "H -1.715 2.316 1.889", "H -1.371 0.676 3.567", "H 0.624 -2.142 -0.885", "H 1.307 -1.430 0.785", "H 1.719 1.422 -0.779", "H 1.930 0.097 0.689", "H 0.483 -0.154 1.431", "H 3.125 0.780 -0.913", "H 0.371 -3.233 0.190"], "intermediate 3": ["F 0.187 1.566 -1.460", "Ge -1.174 0.595 -2.053", "F -2.171 -0.418 -1.013", "F -0.033 -0.799 -2.277", "Ge -1.082 0.658 2.357", "F -1.499 0.607 -3.784", "F -2.269 1.988 -1.791", "O 0.599 -2.644 -0.355", "O 1.481 -0.904 1.351", "O 2.593 0.809 -0.255", "H -2.497 -0.062 2.441", "H -1.568 1.914 1.513", "H -1.151 1.360 3.783", "H 0.295 -2.061 -1.083", "H 1.129 -1.626 0.718", "H 2.973 1.578 0.198", "H 1.963 -0.227 0.760", "H 0.610 -0.388 1.727", "H 1.815 1.153 -0.737", "H -0.199 -3.098 -0.040"], "saddle 3": ["F -1.179 -0.280 2.393", "Ge 0.421 0.559 2.562", "F 0.444 0.176 4.281", "F -0.354 2.072 2.043", "Ge 0.623 -1.979 -2.185", "F 1.991 1.418 2.687", "F 1.118 -0.576 1.410", "O 1.305 1.107 -1.503", "O -2.138 -0.395 -0.226", "O -0.856 1.852 -0.705", "H 1.357 -3.228 -1.523", "H -0.832 -2.375 -1.633", "H 0.410 -2.654 -3.613", "H -0.737 2.203 0.200", "H 1.165 0.111 -1.763", "H 1.932 1.098 -0.758", "H -1.657 -1.099 -0.705", "H -1.878 -0.503 0.711", "H -1.390 1.002 -0.575", "H 0.255 1.491 -1.097"], "the products' complex": ["F 2.344 -0.089 -1.127", "Ge 2.128 1.287 -0.025", "F 2.876 2.811 -0.547", "F 3.671 0.835 0.813", "Ge 0.258 -2.565 0.671", "F 0.641 1.755 -1.018", "F -1.477 1.615 1.564", "O -2.817 0.363 0.003", "O 1.222 1.169 1.490", "O -1.125 -0.042 -2.012", "H 0.232 -2.585 -0.868", "H 1.691 -2.290 1.155", "H -0.207 -3.936 1.197", "H -2.061 1.094 0.897", "H -2.236 0.174 -0.792", "H -3.559 0.894 -0.329", "H 0.262 1.350 1.386", "H -0.687 -1.471 1.189", "H -0.413 0.565 -1.711", "H -0.741 -0.930 -1.936"], "saddle 4": ["F -2.320 0.044 -2.224", "Ge -0.562 -0.352 -2.038", "F 1.164 -0.723 -1.553", "F -0.900 -2.125 -2.245", "Ge -1.209 -1.488 0.585", "F -0.167 -0.172 -3.779", "F -0.206 1.427 -1.750", "O 2.377 -0.314 0.885", "O -1.113 1.544 0.661", "O 0.913 1.460 2.339", "H -0.081 -2.532 0.487", "H -1.310 -1.102 2.086", "H -2.548 -2.156 0.211", "H 3.279 -0.024 0.682", "H 1.508 0.846 1.835", "H 1.950 -0.444 0.012", "H -1.055 0.269 0.223", "H -0.771 1.964 -0.155", "H -0.355 1.583 1.328", "H 1.405 2.293 2.411"], "intermediate 4": ["F -1.635 -0.462 1.106", "Ge -1.468 0.149 -0.618", "F -2.432 -1.362 -1.122", "F -2.982 1.163 -0.456", "Ge -0.629 0.728 -2.839", "F -0.416 1.554 0.182", "F 2.736 -0.254 0.003", "O 0.305 -1.303 -0.527", "O 0.233 -0.738 3.071", "O 1.669 1.054 1.662", "H -1.305 2.029 -3.312", "H -0.943 -0.405 -3.834", "H 0.894 0.941 -2.764", "H -0.469 -0.728 2.383", "H 1.202 -0.910 -0.398", "H 0.597 -1.637 3.048", "H 0.196 -1.931 0.206", "H 1.263 0.395 2.290", "H 2.302 0.352 0.782", "H 0.883 1.367 1.138"]}, "notes_on_the_results": {"doubts": ["The structures' own method gives a barrier 40 kJ/mol higher, so ωB97M-V's own saddle may lie elsewhere."]}, "run_times": ["search by a learned potential (OrbMol-v2) plus a model of solvation, 2 runs (12 to 20 atoms): 333 to 1,149 s each on 16 vCPUs (AMD EPYC).", "convergence of saddles, with the descents to their ends, by B3LYP-D4 in C-PCM water, in PySCF, 7 runs (20 atoms): 252 to 1,082 s each on 8 vCPUs (AMD EPYC).", "relaxation of the lowest candidates by B3LYP-D4 in C-PCM water, in PySCF, 7 runs (20 atoms): 43 to 540 s each on 8 vCPUs (AMD EPYC, Intel Xeon).", "vibrations by B3LYP-D4 in C-PCM water, in PySCF, 11 runs (20 atoms): 367 to 534 s each on 16 vCPUs (AMD EPYC, Intel Xeon).", "def2-TZVPD single points in PySCF, in four functionals in SMD water, and in ωB97M-V also in C-PCM and a vacuum, 17 runs (2 to 20 atoms): 11 to 800 s each on 4 vCPUs (AMD EPYC, Intel Xeon).", "search by a learned potential (OrbMol-v2) plus a model of solvation, 4 runs (2 to 8 atoms): 11 to 23 s each on 4 vCPUs (AMD EPYC).", "relaxation of the lowest candidates by B3LYP-D4 in C-PCM water, in PySCF, 5 runs (2 to 12 atoms): 12 to 105 s each on 4 vCPUs (AMD EPYC, Intel Xeon).", "vibrations by B3LYP-D4 in C-PCM water, in PySCF, 5 runs (2 to 12 atoms): 7 to 189 s each on 4 vCPUs (AMD EPYC)."]}